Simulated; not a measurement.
{"material": "HfO2 with La on 6.25% of the cation sites and Ta on 6.25% of the cation sites, as a (001) film at 0% biaxial strain", "series": ["Fluorite oxides with 2 La on cation sites and 2 Ta on cation sites, in a cell of 32 formula units, as a (001) film at 0% strain: the host changes", "HfO2 with 2 X on cation sites and 2 Ta on cation sites, in a cell of 32 formula units, as a (001) film at 0% strain: the element X changes", "HfO2 with 2 La on cation sites and 2 Ta on cation sites, in a cell of 32 formula units, as a (001) film: the strain changes"], "method": "Plane-wave PAW DFT in our DFT code, with static nuclei, in a neutral periodic cell of 32 formula units, Hf28La2Ta2O64. Structures were searched with the learned potential PET-MAD, which also proposed the steps, and relaxed on r²SCAN+rVV10's forces at the k-point (¼, ¼, ¼). Values in r²SCAN, PBEsol and LDA are each relaxed again in that functional, on its own lattice, and HSE06's are single points on the r²SCAN+rVV10 structures. Energies, gaps and charges are taken on four k-points that include Γ, after a search for lower electronic states, which also tries spin in the main method, and in the others if the gap is narrow. A gap is between the last filled and the first empty level there, a defect's included. The smooth cutoff is centred at 570 eV, or 510 eV in HSE06. The film is a bulk cell with no surfaces, whose plane is held at this strain from the same composition's stress-free polar phase (positive is tensile). It can stretch and shear out of that plane. The polar phase's long axis is a, its polar and spacer layers alternate along b, and its polar axis is c. Space groups are those of the pure oxides. The starting state was tested for a plateau by relaxing its atoms further, towards 0.001 eV/Å, and then its cell if they moved, and any fall of over 0.5 meV per formula unit was kept. The reversed states and any minimum on a route weren't tested so. The cations are in one fixed quasi-random arrangement. Coordinations are Hoppe's effective ones, with their weighted bond lengths. The dopants' and vacancies' sites aren't searched again in the reversed state, so it can differ in energy. Uniform reversal is a climbing elastic band on which the rows of anions along c are held in step, as is the ions' net shift along a and b. The atoms are otherwise free. A barrier is its top over the starting state. That top wasn't tested for a second unstable direction, so a lower way may lie beside it. The polarisation is half the charge that a reversal moves along c, by Berry phases. Those phases, and the images' and the reversed state's energies, are at (¼, ¼, ¼). The steepest slope is the field along c at which the band's own path would run downhill throughout. Nothing is relaxed in a field, so it only estimates the intrinsic coercive field. Real films switch by nuclei and moving walls, at lower fields. The free path holds no atoms, and its barrier depends on the cell's size. It was searched with PET-MAD, on which its way between the saddles rests. The other methods have only the saddle that is highest in the main one.", "known_errors": ["The checks against measurements give mean differences, for r²SCAN+rVV10 unless another method is named. Our marks were set beforehand. A value's is in brackets, and changes between compositions or stresses have to be within 50% of their size, with 80% going the right way.", "The polarisation by the tetragonal route, against spontaneous ones inferred from Y-doped HfO2 films: 12% off on 3 values (mark 20%). This met our marks.", "That polarisation, against √3 times the remanent one of (111) HfO2 films with Ce, Y or Zr: 2.1 times as large on 5 values (mark 20%); the changes are 46% off; 2 of 2 go the right way. This missed our marks. A remanent value counts only the part of a film that is polar and switches.", "The steepest slope of a uniform reversal's energy against its polarisation, on the route where it's least, against the coercive fields along c of (111) HfO2 films with Ce, Y or Zr: 7.7 times as large on 5 values (mark 50%). This missed our marks. Films switch by nuclei and moving walls.", "Barriers have no measured values. Other dopants weren't checked, nor the effects of vacancies or strain.", "VASP's r²SCAN+rVV10 differs by 4% on 22 barriers (of 74 meV per formula unit on average).", "In undoped crystals, on 24 barriers (of 106 meV per formula unit on average), the differences from the RPA are 5% for r²SCAN+rVV10, 7% for r²SCAN, 5% for PBEsol, 9% for LDA and 12% for HSE06.", "The free path is searched twice, the second time harder, and the lower sound one is kept. ", "Our DFT code warns that the Berry phases' mesh is coarse, but 2×2×4 k-points changed 15 polarisations by 0.3% at most.", "Another quasi-random arrangement of the dopants changed 48 uniform barriers by 11% on average, and 37 meV per formula unit at most."], "starting_state": {"r²SCAN+rVV10": {"a_b_c_A": [5.255, 5.058, 5.08], "angles_deg": [89.5, 89.7, 90.0], "volume_per_cation_site_A3": 33.76, "by_element": {"La": {"coordination": 6.8, "bond_A": 2.368, "bader_charge_e": 2.15}, "Hf": {"coordination": 6.7, "bond_A": 2.134, "bader_charge_e": 2.73}, "Ta": {"coordination": 6.5, "bond_A": 2.045, "bader_charge_e": 3.03}, "O": {"coordination": 3.3, "bond_A": 2.131, "bader_charge_e": -1.36}}, "mean_anion_shifts_from_fluorite_A": {"tetragonal_along_a": 0.349, "polar_along_c": 0.279, "antipolar_along_c": 0.277}, "mean_stress_in_the_plane_GPa": 0.1}, "gap_eV": {"r²SCAN+rVV10": 4.16, "HSE06": 5.31}}, "uniform_reversal": {"by the tetragonal structure": {"motion": "The threefold oxygens go back through their fluorite sites, and the same layers end polar.", "barrier_meV_per_formula_unit": {"r²SCAN+rVV10": 56.7, "r²SCAN": 55.2, "PBEsol": 52.1, "LDA": 52.6, "HSE06": 51.8}, "polarisation_uC_per_cm2": {"r²SCAN+rVV10": 51.7, "r²SCAN": 49.4, "PBEsol": 51.8, "LDA": 54.2}, "steepest_slope_as_a_field_there_and_back_MV_per_cm": {"r²SCAN+rVV10": [13.5, 15.2], "r²SCAN": [12.7, 14.6], "PBEsol": [12.8, 14.4], "LDA": [13.1, 14.9]}, "reversed_state's_energy_meV_per_formula_unit": {"r²SCAN+rVV10": -6.3, "r²SCAN": -6.3, "PBEsol": -6.0, "LDA": -6.2}, "r²SCAN+rVV10": {"tetragonal_minimum": "a distorted one, in which only 50% of the Hf and Zr that could have eight bonds keep them", "anions'_mean_travel_against_the_cations_A": 0.558, "effective_charge_of_an_anion_over_that_travel_e": -1.95, "images": {"charge_switched_uC_per_cm2": [0.0, 6.9, 14.6, 23.2, 32.6, 40.5, 45.3, 50.3, 58.2, 71.6, 82.8, 93.9, 103.4], "energy_meV_per_formula_unit": [0.0, 9.8, 31.3, 49.9, 56.1, 51.8, 47.4, 51.3, 54.2, 56.4, 44.2, 11.4, -6.3], "largest_force_left_eV_per_A": 0.03}}, "top": {"r²SCAN+rVV10": {"a_b_c_A": [5.255, 5.058, 5.094], "angles_deg": [91.4, 89.7, 90.0], "volume_per_cation_site_A3": 33.84, "by_element": {"La": {"coordination": 7.5, "bond_A": 2.401, "bader_charge_e": 2.15}, "Hf": {"coordination": 6.3, "bond_A": 2.125, "bader_charge_e": 2.73}, "Ta": {"coordination": 5.4, "bond_A": 1.991, "bader_charge_e": 3.02}, "O": {"coordination": 3.1, "bond_A": 2.123, "bader_charge_e": -1.36}}, "mean_anion_shifts_from_fluorite_A": {"tetragonal_along_a": 0.297, "polar_along_c": -0.1, "antipolar_along_c": -0.078}, "mean_stress_in_the_plane_GPa": -0.6}, "gap_eV": {"r²SCAN+rVV10": 4.3, "HSE06": 5.46}}}, "with the layers changing roles": {"motion": "The spacer layers turn polar as the polar ones turn into spacers. Halfway is the Pbcn structure, or the tetragonal one where the antipolar shift vanishes.", "barrier_meV_per_formula_unit": {"r²SCAN+rVV10": 60.8, "PBEsol": 55.8, "LDA": 54.0, "HSE06": 57.1}, "polarisation_uC_per_cm2": {"r²SCAN+rVV10": 52.0, "r²SCAN": 49.7, "PBEsol": 52.1, "LDA": 54.5}, "steepest_slope_as_a_field_there_and_back_MV_per_cm": {"r²SCAN+rVV10": [13.1, 12.7], "PBEsol": [12.3, 11.3], "LDA": [12.8, 12.8]}, "reversed_state's_energy_meV_per_formula_unit": {"r²SCAN+rVV10": -3.8, "r²SCAN": -3.9, "PBEsol": -3.4, "LDA": -3.3}, "no_field": "In r²SCAN the band takes another way, or is too irregular for one.", "antipolar_shift_near_halfway_A": {"r²SCAN+rVV10": 0.04, "r²SCAN": 0.04, "PBEsol": 0.03, "LDA": 0.02}, "r²SCAN+rVV10": {"anions'_mean_travel_against_the_cations_A": 0.561, "effective_charge_of_an_anion_over_that_travel_e": -1.95, "images": {"charge_switched_uC_per_cm2": [0.0, 3.3, 6.5, 9.9, 13.6, 17.8, 22.1, 26.9, 32.1, 38.9, 41.9, 46.5, 51.2, 54.5, 56.1, 64.5, 70.4, 76.1, 81.6, 86.6, 90.8, 94.6, 97.8, 101.0, 104.1], "energy_meV_per_formula_unit": [0.0, 2.2, 8.1, 16.7, 27.0, 37.7, 47.0, 54.1, 58.5, 60.5, 60.6, 60.3, 59.7, 59.4, 59.3, 58.1, 55.2, 50.0, 42.4, 32.8, 22.4, 12.4, 4.1, -1.7, -3.8], "largest_force_left_eV_per_A": 0.08}}, "top": {"r²SCAN+rVV10": {"a_b_c_A": [5.255, 5.058, 5.081], "angles_deg": [90.1, 89.2, 90.0], "volume_per_cation_site_A3": 33.76, "by_element": {"La": {"coordination": 7.7, "bond_A": 2.404, "bader_charge_e": 2.15}, "Hf": {"coordination": 6.4, "bond_A": 2.128, "bader_charge_e": 2.73}, "Ta": {"coordination": 4.8, "bond_A": 1.961, "bader_charge_e": 3.01}, "O": {"coordination": 3.1, "bond_A": 2.126, "bader_charge_e": -1.36}}, "mean_anion_shifts_from_fluorite_A": {"tetragonal_along_a": 0.283, "polar_along_c": 0.05, "antipolar_along_c": 0.052}, "mean_stress_in_the_plane_GPa": -0.6}, "gap_eV": {"r²SCAN+rVV10": 4.37, "HSE06": 5.53}}}, "across the cation planes": {"motion": "The threefold oxygens go on through a plane of cations, by the Pbcm structure. That moves charge the opposite way to the other two routes.", "barrier_meV_per_formula_unit": {"r²SCAN+rVV10": 154.3, "r²SCAN": 167.5, "PBEsol": 155.6, "LDA": 152.4, "HSE06": 182.7}, "polarisation_uC_per_cm2": {"r²SCAN+rVV10": 68.7, "r²SCAN": 70.3, "PBEsol": 68.7, "LDA": 68.4}, "steepest_slope_as_a_field_there_and_back_MV_per_cm": {"r²SCAN+rVV10": [17.4, 16.9], "r²SCAN": [18.3, 17.7], "PBEsol": [17.9, 17.4], "LDA": [18.5, 18.1]}, "reversed_state's_energy_meV_per_formula_unit": {"r²SCAN+rVV10": 0.4, "r²SCAN": 0.4, "PBEsol": 0.0, "LDA": 0.0}, "r²SCAN+rVV10": {"anions'_mean_travel_against_the_cations_A": 0.711, "effective_charge_of_an_anion_over_that_travel_e": -2.04, "images": {"charge_switched_uC_per_cm2": [0.0, 7.4, 17.8, 31.7, 48.5, 67.9, 87.1, 104.5, 118.8, 129.8, 137.3], "energy_meV_per_formula_unit": [0.0, 9.1, 40.4, 90.4, 136.0, 153.9, 136.7, 92.3, 42.8, 9.7, 0.4], "largest_force_left_eV_per_A": 0.06}}, "top": {"r²SCAN+rVV10": {"a_b_c_A": [5.255, 5.058, 4.983], "angles_deg": [91.0, 89.8, 90.0], "volume_per_cation_site_A3": 33.11, "by_element": {"La": {"coordination": 6.9, "bond_A": 2.394, "bader_charge_e": 2.13}, "Hf": {"coordination": 6.3, "bond_A": 2.126, "bader_charge_e": 2.72}, "Ta": {"coordination": 5.8, "bond_A": 2.002, "bader_charge_e": 3.01}, "O": {"coordination": 3.0, "bond_A": 2.113, "bader_charge_e": -1.35}}, "mean_anion_shifts_from_fluorite_A": {"tetragonal_along_a": 0.365, "polar_along_c": 0.619, "antipolar_along_c": 0.62}, "mean_stress_in_the_plane_GPa": 1.6}, "gap_eV": {"r²SCAN+rVV10": 4.16, "HSE06": 5.22}}}}, "easiest_uniform_route": {"r²SCAN+rVV10": "by the tetragonal structure", "PBEsol": "by the tetragonal structure", "LDA": "by the tetragonal structure or with the layers changing roles (within 2 meV)", "HSE06": "by the tetragonal structure"}, "lowest_free_path_found": {"search": "PET-MAD relaxed 14 paths, towards 3 reversed states. The one that was kept, by its r²SCAN+rVV10 top, began as the route across the cation planes, taken by single rows of oxygen. It has 8 high summits in PET-MAD, of which r²SCAN+rVV10 refined 1.", "barrier_meV_per_formula_unit": {"r²SCAN+rVV10": 39.6, "r²SCAN": 41.4, "PBEsol": 38.1, "LDA": 39.0, "HSE06": 43.7}, "PET-MAD": {"deepest_well_on_the_way_under_both_polar_states_meV_per_formula_unit": 34}, "r²SCAN+rVV10": {"barrier_eV_per_cell": 1.27, "barrier_over_the_lowest_uniform_one": 0.7, "rows_of_oxygen_at_the_top": {"under a fifth of the way": 7, "on their way": 1, "over four fifths of the way": 0}}, "top": {"r²SCAN+rVV10": {"a_b_c_A": [5.255, 5.058, 5.076], "angles_deg": [91.4, 89.9, 90.0], "volume_per_cation_site_A3": 33.72, "by_element": {"La": {"coordination": 6.7, "bond_A": 2.364, "bader_charge_e": 2.14}, "Hf": {"coordination": 6.6, "bond_A": 2.132, "bader_charge_e": 2.73}, "Ta": {"coordination": 6.7, "bond_A": 2.052, "bader_charge_e": 3.03}, "O": {"coordination": 3.3, "bond_A": 2.128, "bader_charge_e": -1.35}}, "mean_anion_shifts_from_fluorite_A": {"tetragonal_along_a": 0.346, "polar_along_c": 0.366, "antipolar_along_c": 0.366}, "mean_stress_in_the_plane_GPa": 0.6}, "gap_eV": {"r²SCAN+rVV10": 4.2, "HSE06": 5.35}}}, "changes": {"from": "HfO2 with La on 6.25% of the cation sites and Ta on 6.25% of the cation sites, stress-free", "the barrier to uniform reversal by the tetragonal structure, in meV per formula unit": {"r²SCAN+rVV10": -2.5, "r²SCAN": -1.5, "PBEsol": -2.5, "LDA": -1.8, "HSE06": -1.5, "methods_agree_on_the_sign": "too close to tell"}, "the barrier to uniform reversal with the layers changing roles, in meV per formula unit": "Not compared, as the two cases' bands pass by different structures halfway.", "the barrier to uniform reversal across the cation planes, in meV per formula unit": {"r²SCAN+rVV10": 4.1, "r²SCAN": 5.4, "PBEsol": 4.5, "LDA": 3.6, "HSE06": 3.8, "methods_agree_on_the_sign": "yes"}, "the barrier on the lowest free path found, in meV per formula unit": {"methods_agree_on_the_sign": "yes among these, but there is no value in r²SCAN, PBEsol and LDA", "note": "In the other case the free path's top may not be its true saddle. The two paths lead to different reversed states, by different routes, which the methods can rank differently."}, "the polarisation that reverses by the tetragonal structure, in μC/cm²": {"r²SCAN+rVV10": -0.4, "r²SCAN": -0.4, "PBEsol": -0.4, "LDA": -0.5, "methods_agree_on_the_sign": "yes"}, "the polarisation that reverses across the cation planes, in μC/cm²": {"r²SCAN+rVV10": 0.5, "r²SCAN": 0.5, "PBEsol": 0.4, "LDA": 0.5, "methods_agree_on_the_sign": "yes"}}, "r²SCAN+rVV10_structure_at_the_top_by_the_tetragonal_structure": {"cell_A": [[10.51, 0.0, 0.0], [0.0, 10.116, 0.0], [0.054, -0.246, 10.185]], "fractional_positions": {"La": "0.0014 0.9968 0.0202; 0.5008 0.4997 0.5181", "Hf": "0.9939 0.9992 0.5221; 0.0031 0.2430 0.2767; 0.0058 0.2441 0.7728; 0.9969 0.4938 0.0229; 0.9965 0.4997 0.5264; 0.0123 0.7455 0.2787; 0.0118 0.7402 0.7768; 0.2559 0.9984 0.2740; 0.2597 0.0075 0.7773; 0.2488 0.2512 0.0269; 0.2417 0.2403 0.5309; 0.2505 0.4971 0.7806; 0.2510 0.7432 0.0284; 0.2396 0.7517 0.5272; 0.4973 0.0054 0.0261; 0.4920 0.0015 0.5228; 0.5134 0.2448 0.2743; 0.5114 0.2470 0.7786; 0.4991 0.5010 0.0213; 0.5122 0.7512 0.2688; 0.7540 0.9997 0.2740; 0.7514 0.9993 0.7739; 0.7417 0.2472 0.0269; 0.7442 0.2422 0.5269; 0.7649 0.5079 0.2735; 0.7581 0.4976 0.7713; 0.7455 0.7475 0.0194; 0.7468 0.7510 0.5206", "Ta": "0.2485 0.4926 0.2808; 0.5087 0.7463 0.7757", "O": "0.1560 0.1283 0.1585; 0.1002 0.1266 0.4038; 0.1466 0.1099 0.6468; 0.1224 0.1366 0.8902; 0.0920 0.3671 0.1467; 0.1590 0.3738 0.3951; 0.0920 0.3614 0.6391; 0.1538 0.3787 0.9007; 0.1655 0.6099 0.1547; 0.1053 0.6184 0.3997; 0.1531 0.6131 0.6503; 0.1043 0.6249 0.9089; 0.1145 0.8516 0.1483; 0.1571 0.8733 0.3922; 0.0814 0.8520 0.6272; 0.1660 0.8641 0.8789; 0.3998 0.1424 0.1487; 0.3515 0.1225 0.4057; 0.3991 0.1373 0.6533; 0.3608 0.1223 0.9079; 0.3322 0.4106 0.1247; 0.3928 0.3761 0.3574; 0.3371 0.3831 0.6391; 0.4051 0.3760 0.8875; 0.4124 0.6516 0.1295; 0.3427 0.6272 0.3809; 0.3970 0.6645 0.6496; 0.3559 0.6263 0.8908; 0.3464 0.9000 0.1188; 0.4083 0.8809 0.3753; 0.3293 0.9054 0.6162; 0.4153 0.8802 0.8700; 0.6450 0.1145 0.1466; 0.6014 0.1242 0.4015; 0.6471 0.1111 0.6445; 0.6060 0.1222 0.8982; 0.5853 0.3590 0.1303; 0.6648 0.3655 0.3799; 0.6105 0.3579 0.6511; 0.6579 0.3763 0.8944; 0.6574 0.6111 0.1338; 0.6209 0.6331 0.3805; 0.6566 0.6322 0.6547; 0.5977 0.6251 0.8899; 0.5972 0.8699 0.1417; 0.6546 0.8800 0.3998; 0.5807 0.8661 0.6478; 0.6526 0.8696 0.8926; 0.8838 0.1434 0.1537; 0.8520 0.1278 0.3977; 0.8991 0.1380 0.6411; 0.8502 0.1360 0.8873; 0.8389 0.3922 0.1217; 0.9136 0.3903 0.3751; 0.8447 0.3909 0.6218; 0.9104 0.3861 0.8734; 0.9119 0.6248 0.1557; 0.8606 0.6318 0.4050; 0.9025 0.6310 0.6519; 0.8524 0.6221 0.9045; 0.8404 0.8733 0.1384; 0.9093 0.8856 0.3757; 0.8324 0.8995 0.6165; 0.8933 0.8713 0.8612"}}, "notes_on_the_results": {"doubts": ["In r²SCAN the band with the layers changing roles settled on another way than in r²SCAN+rVV10, so its top (59.2 meV per formula unit) isn't counted as this route's barrier."]}, "run_times": ["tighter r²SCAN+rVV10 relaxations of the phases in our DFT code, 6 runs (96 atoms): 82 to 139 s each on 8 vCPUs (AMD EPYC 9755, Intel Xeon).", "one route's r²SCAN+rVV10 relaxations and elastic bands in our DFT code, with starts and steps from PET-MAD, 4 runs (96 atoms): 664 to 4,755 s each on 8 vCPUs (AMD EPYC 9755).", "a search for paths with PET-MAD, and its r²SCAN+rVV10 saddles in our DFT code, 2 runs (96 atoms): 1,786 to 2,793 s each on 16 vCPUs (AMD EPYC 9755, Intel Xeon 6975P-C).", "r²SCAN+rVV10 single points in our DFT code, with a search for lower electronic states and Bader charges (96 atoms): 2,519 s on 8 vCPUs (AMD EPYC 9755).", "the phases, bands and saddle relaxed again in r²SCAN, in our DFT code, with steps from PET-MAD (96 atoms): 6,010 s on 8 vCPUs (AMD EPYC 9755).", "tighter r²SCAN relaxations of the phases in our DFT code (96 atoms): 385 s on 8 vCPUs (AMD EPYC 9755).", "r²SCAN single points in our DFT code, with a search for lower electronic states (96 atoms): 1,273 s on 8 vCPUs (AMD EPYC 9755).", "the phases, bands and saddle relaxed again in PBEsol, in our DFT code, with steps from PET-MAD (96 atoms): 2,511 s on 8 vCPUs (AMD EPYC 9755).", "tighter PBEsol relaxations of the phases in our DFT code (96 atoms): 247 s on 8 vCPUs (AMD EPYC 9755).", "PBEsol single points in our DFT code, with a search for lower electronic states (96 atoms): 258 s on 8 vCPUs (AMD EPYC 9755).", "the phases, bands and saddle relaxed again in LDA, in our DFT code, with steps from PET-MAD (96 atoms): 2,566 s on 8 vCPUs (AMD EPYC 9755).", "tighter LDA relaxations of the phases in our DFT code (96 atoms): 357 s on 8 vCPUs (AMD EPYC 9755).", "LDA single points in our DFT code, with a search for lower electronic states (96 atoms): 230 s on 8 vCPUs (AMD EPYC 9755).", "HSE06 single points in our DFT code, with a search for lower electronic states (96 atoms): 85 s on one H100.", "r²SCAN+rVV10 single points in our DFT code, with a search for lower electronic states and Berry phases (96 atoms): 4,340 s on 8 vCPUs (AMD EPYC 9755).", "r²SCAN single points in our DFT code, with a search for lower electronic states and Berry phases (96 atoms): 8,579 s on 8 vCPUs (Intel Xeon Platinum 8124M).", "PBEsol single points in our DFT code, with a search for lower electronic states and Berry phases (96 atoms): 874 s on 8 vCPUs (AMD EPYC 9755).", "LDA single points in our DFT code, with a search for lower electronic states and Berry phases (96 atoms): 885 s on 8 vCPUs (AMD EPYC 9755)."]}